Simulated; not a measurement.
{"formula": "Pd5Ga2Al", "space_group": "Pbam", "property": "orbital make-up of the electronic states", "method": {"name": "r²SCAN, with Löwdin's projections of the states", "program": "our DFT code", "known_error": "In our tests on 61 crystals, our DFT code and VASP agreed within 0.05 eV on a centre and 1 point on a share nine times in ten, but another choice of orbitals often changes a share by 10 to 60% of itself, and typically moves a centre by 0.1 eV, or by 0.3 for an early metal's d and 0.7 for a metal's p."}, "notes": ["Our DFT code projects the states on free atoms' orbitals, made orthogonal by Löwdin's method, and our own script averages over energy, so counts and shares are approximate.", "A shell's centre is the mean energy of the middle 80% of its filled states, over all its element's atoms, and its marks are the means around their 10% and 90% points. Its count includes its share of the bonds, so a formally empty shell has one too.", "Energies are from the Fermi level, and states are counted down to −12 eV, or −17 for Ga 4s, Ga 4p and Al 3p. A shell may have gaps between its marks, so its centre is a mean and needn't be a level. Weight in a distant band can pull a mark far out, and the centre too.", "Densities of states are of both spins, and are converged to about 5%, except beside narrow peaks and in dips. Those at the Fermi level are averaged over about 0.1 eV, so beside a steep edge they take in its tail.", "The rest of the states lies in shells that aren't named, such as most elements' outer s, or in no orbital, as between the atoms. Most metals' empty p shells aren't projected on, so their neighbours' counts and shares take in part of that weight."], "structure": {"cell": {"a": 5.414, "b": 10.561, "c": 4.043}, "sites": [["Pd", "2a", 0, 0, 0], ["Pd", "4g", 0.0965, 0.2687, 0], ["Pd", "4h", 0.187, 0.6047, 0.5], ["Ga", "4h", 0.1602, 0.857, 0.5], ["Al", "2c", 0, 0.5, 0]], "relaxed_in": "r²SCAN", "starting_structure": "a calculated one, made by putting other elements into a structure from the Materials Project or the Crystallography Open Database and relaxing it with the learned potential PET-OMat"}, "values": {"filled_shells": {"Pd 4d": {"electrons_per_atom": 9.3, "centre_eV": -3.55, "lower_mark_eV": -5.5, "upper_mark_eV": -1.8}, "Ga 4s": {"electrons_per_atom": 1.1, "centre_eV": -7.27, "lower_mark_eV": -9.3, "upper_mark_eV": -1.7}, "Ga 4p": {"electrons_per_atom": 2.1, "centre_eV": -4.23, "lower_mark_eV": -7.2, "upper_mark_eV": -0.8}, "Al 3p": {"electrons_per_atom": 2.1, "centre_eV": -4.15, "lower_mark_eV": -7.9, "upper_mark_eV": -0.9}}, "states_at_the_fermi_level_per_eV_per_atom": 0.36, "mean_states_per_eV_per_atom_in_ranges_from_the_fermi_level": {"−1.5 to 0 eV": 0.35, "−0.3 to 0 eV": 0.27, "0 to 0.3 eV": 0.4, "0 to 1.5 eV": 0.32}, "shares_at_the_fermi_level_percent": {"Pd 4d": 48, "Ga 4p": 31, "Al 3p": 7, "Ga 4s": 2, "the rest": 12}, "states_at_the_fermi_level_per_eV_per_atom_of_its_element": {"Pd 4d": 0.28, "Ga 4s": 0.031, "Ga 4p": 0.45, "Al 3p": 0.21}}, "ground_state": {"method": "r²SCAN", "program": "our DFT code", "energy_above_hull_meV_per_atom": 13, "magnetic_order": "none"}, "notes_on_the_results": {"notes": ["Within 1.5 eV of the Fermi level the density of states, per eV and atom and averaged over about 0.1 eV, is highest (0.73) at the lower end of that range. Within 1.5 eV of the Fermi level it is lowest (0.20) at −0.35 eV."]}, "run_times": {"this_property": ["Our DFT code, r²SCAN single point with density of states (16 atoms, 252 k-points, 1,344-point k-mesh for the density of states): 91 s on 16 vCPUs (Intel Xeon)."]}}